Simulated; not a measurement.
{"formula": "Cd4ZnTe5", "space_group": "R3m", "property": "point defect", "of": {"defect": "Sm on Cd's site", "site": ["Cd", "3a", 0, 0, 0]}, "method": {"name": "r²SCAN+rVV10 supercell at one k-point, searched from several starting structures in PBEsol, corrected for its size, and set against HSE06's band edges, with the 4f electrons of Sm held in the core, as many as Sm³⁺ has", "program": "VASP 6.6.1, with our DFT code for the band edges and the permittivity, and pydefect 0.10.1 for the correction", "known_error": "This sort of defect wasn't checked systematically, but donors' levels deeper than 0.1 eV were 0.4 eV from measured ones on average, and anion vacancies' 0.6 eV; any level at which the 4f shell of Sm gains or loses an electron is missing, and so is any charge that needs one; formation energies were 0.5 eV off for Schottky and Frenkel pairs, nearly all in halides, and a like calculation of neutral oxygen vacancies was 0.8 eV off."}, "notes": ["Charges from +1 to −1 were calculated, in a supercell of 70 atoms whose images lie 12.0 Å apart. There, at one mean-value k-point, away from Γ, VASP relaxed 14 defect structures with PBEsol, and then, with r²SCAN+rVV10, the best at each charge that the defect held. A relaxation stops, often at its first step in the second functional, once it is predicted to gain under 4 meV more in the first or 8 meV in the second, and that gain is counted. One that runs out of steps may have up to 50 meV left. The size correction (after Kumagai and Oba) uses a static permittivity of 10.5 to 10.7 by axis. Of three sites it is on the one that is lowest at a charge of +1, by 0.03 and 0.07 eV in PBEsol. Its other charges were started only there, and on another site its levels may differ. Of the four sites that Cd has, only three were calculated.", "The 4f electrons of Sm are held in the core, so any band edge, level or trapping that they would bring is left out.", "Only the nearest neighbours are listed, so longer bonds may be left out.", "The remaining notes are on the crystal's structure and ground state.", "Without spin–orbit coupling, a narrow gap in r²SCAN+rVV10 of a compound of Sb, Te, Hg or Tl can be too wide as well as too narrow.", "With spin–orbit coupling a gap in r²SCAN+rVV10 is usually too narrow, so it needn't be nearer the real one than the gap without."], "caution": "Some of these results are doubtful; see the notes after them.", "structure": {"cell": {"a": 4.543, "c": 55.94}, "sites": [["Cd", "3a", 0, 0, 0], ["Cd", "3a", 0, 0, 0.1969], ["Cd", "3a", 0, 0, 0.4015], ["Cd", "3a", 0, 0, 0.5985], ["Zn", "3a", 0, 0, 0.7997], ["Te", "3a", 0, 0, 0.1465], ["Te", "3a", 0, 0, 0.3512], ["Te", "3a", 0, 0, 0.5482], ["Te", "3a", 0, 0, 0.7526], ["Te", "3a", 0, 0, 0.9497]], "relaxed_in": "r²SCAN+rVV10", "starting_structure": "a calculated one from the Alexandria database"}, "values": {"host_band_gap_eV": 1.57, "stable_charges": [1, 0], "transition_levels": [{"charges": "+1/0", "above_valence_band_eV": 1.56, "below_conduction_band_eV": 0.01, "kind": "shallow donor"}], "formation_energy_with_fermi_level_at_valence_band_top_eV": {"+1": 0.28, "0": 1.84, "-1": 3.96}, "formation_energy_with_fermi_level_in_mid_gap_eV": 1.07, "growth_for_these_energies": {"favours_the_defect": "most", "chemical_potentials_from_elements_at_0_K_eV": {"Sm": -2.75, "Cd": 0.0}, "in_equilibrium_with": ["the phases into which the crystal would decompose, in its place", "elemental Cd", "solid CdTe from the Materials Project", "solid Sm₂Te₃ from the Materials Project"]}}, "ground_state": {"method": "r²SCAN+rVV10", "program": "our DFT code", "energy_above_hull_meV_per_atom": 14, "magnetic_order": "none"}, "notes_on_the_results": {"notes": ["Aligned by the mean electrostatic potential, HSE06's valence-band top lies 0.23 eV below r²SCAN+rVV10's, and its conduction-band bottom 0.21 eV above r²SCAN+rVV10's, whose gap is 1.14 eV with the supercell's settings. These values leave out spin–orbit coupling, which narrows the ground state's gap by 0.26 eV. Unless it is said below, a deep level stays put while those edges move, so its depth changes by that edge's shift.", "The level (+1/0) is shallow: no deeper state of its electron was found by a search that began in PBEsol, and a hydrogen-like model with a calculated band mass of 0.12 free-electron masses binds it by roughly 0.014 eV. No negative state was found to be stable in the gap (though the crossing (+1/−1) lies only 0.27 eV inside the conduction band).", "At a charge of +1, it has 4 Te at 2.97 Å, where Cd had 4 Te at 2.81 Å.", "At a charge of −1 it or the atoms near it can rearrange, but the best such structure that was found misses being stable by 0.55 eV where it comes nearest: it has 4 Te at 2.99 to 3.08 Å and 2 Cd at 3.23 to 3.36 Å, where Cd had 4 Te at 2.81 Å, and lies 0.5 Å off the site, and 2 Cd atoms have moved 0.9 to 1.1 Å towards the defect's site.", "The competing phases have Sm only as trivalent, so a real phase with another valence could raise the defect's least cost. These energies put the crystal 14 meV per atom above its competing phases of other formulas, which is within the functional's error, so it is taken as level with them, which narrows the chemical potentials' range or fixes them."]}, "run_times": {"this_property": ["Our DFT code, r²SCAN single point, 2 runs (10 atoms): 5 s (25 k-points) and 25 s (128 k-points) on 4 vCPUs.", "Our DFT code, r²SCAN single point with band energies (10 atoms, 25 k-points, bands at 35 k-points): 5 s on 16 vCPUs (AMD EPYC).", "Our DFT code, r²SCAN single point with band energies, 2 runs (10 atoms): 9 s (64 k-points, bands at 4 k-points) and 12 s (25 k-points, bands at 7 k-points) on 4 vCPUs (Intel Xeon 6975P-C).", "Our DFT code, HSE06 single point with band energies (10 atoms, 49 k-points, bands at 1 k-point): 85 s on 16 vCPUs (AMD EPYC).", "Our DFT code, r²SCAN DFPT Γ-point phonons, permittivity and Born charges with their ground state (10 atoms, 100 k-points, 200-point k-mesh for the density and further k-points of its own for the field's response): 9 s on one H100 GPU.", "pydefect, finite-size charge corrections, 14 runs: 2 to 3 s each on 4 vCPUs (AMD EPYC), summing to 35 s.", "Its runs, timed or not, include those on the perfect crystal, and any on an element, but not those behind its hull of competing phases."]}}